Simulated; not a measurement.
{"formula": "Ba2Nb2O7", "space_group": "Cmc2_1", "property": "point defect", "of": {"defect": "interstitial H"}, "method": {"name": "HSE06 supercell at one k-point, with the atoms held where r²SCAN left them after a search in PBEsol, and corrected for its size", "program": "VASP 6.6.1, with our DFT code for the band gap and the permittivities, and pydefect 0.10.1 for the correction"}, "notes": ["Charges from +1 to −1 were calculated, in a supercell of 88 atoms whose images lie 10.0 Å apart. There, at one mean-value k-point, away from Γ, VASP relaxed eleven defect structures with PBEsol, and then, with r²SCAN, the best at each charge that the defect held. A relaxation stops, often at its first step in the second functional, once it is predicted to gain under 4 meV more in the first or 8 meV in the second, and that gain is counted. One that runs out of steps may have up to 50 meV left. The size correction (after Kumagai and Oba) uses a static permittivity of 25 to 195 by axis.", "Only its likeliest places were calculated, so a lower one may have been missed. Only the nearest neighbours are listed, so longer bonds may be left out.", "In such a compound of Nb, HSE06's gap may be too wide as well as too narrow, and the levels' depths err with it.", "The remaining notes are on the crystal's structure and ground state.", "In a wide-gap oxide of Ti, V, Nb, Ta, Mo or W, the gap in r²SCAN is typically 0 to 15% below the measured edge of absorption, by our tests."], "caution": "Some of these results are doubtful; see the notes after them.", "structure": {"cell": {"a": 4.018, "b": 27.277, "c": 6.019}, "sites": [["Ba", "4a", 0, 0.0514, 0], ["Ba", "4a", 0, 0.2008, 0.4276], ["Nb", "4a", 0, 0.3364, 0.451], ["Nb", "4a", 0, 0.4389, 0.9934], ["O", "4a", 0, 0.0531, 0.5242], ["O", "4a", 0, 0.1527, 0.9833], ["O", "4a", 0, 0.2873, 0.6632], ["O", "4a", 0, 0.2968, 0.2116], ["O", "4a", 0, 0.3906, 0.7828], ["O", "4a", 0, 0.403, 0.2788], ["O", "4a", 0, 0.4941, 0.7899]], "relaxed_in": "r²SCAN", "starting_structure": "a guess, made by putting other elements into another crystal's structure, and relaxing or resizing it with learned potentials"}, "values": {"host_band_gap_eV": 4.26, "stable_charges": null, "transition_levels": [{"charges": "+1/0", "above_valence_band_eV": 3.6, "below_conduction_band_eV": 0.65}, {"charges": "0/-1", "above_valence_band_eV": null, "below_conduction_band_eV": null}]}, "ground_state": {"method": "r²SCAN", "program": "our DFT code", "energy_above_hull_meV_per_atom": 10, "magnetic_order": "none"}, "notes_on_the_results": {"notes": ["VASP then ran HSE06 on four of the defect's structures and on the perfect cell, with the atoms held. Those are the states that were stable in r²SCAN or might become so, and the hybrid hasn't tested any other charge. The valence-band top is the perfect cell's highest level, moved by r²SCAN's step from its k-point to the true top, and the gap of 4.3 eV is HSE06's by our DFT code.", "A carrier is widely spread in the hybrid. In so small a cell its exchange with itself and the size correction then make its level too deep, so that isn't settled.", "As the Fermi level rises through the gap, the defect's charge seems to go from +1 to 0, then −1. (+1/0) lies 3.60 eV above the valence-band top and 0.65 eV below the conduction-band bottom. (0/−1) isn't settled, and came out 3.88 eV above the valence-band top and 0.38 eV below the conduction-band bottom.", "Counting from the valence-band top, the study from r²SCAN's energies, in the same gap, has (+1/0) at 3.86 eV; (0/−1) at 3.99 eV.", "At a charge of +1, it has 1 O at 1.03 Å, and 2 Ba atoms have moved 0.6 to 0.7 Å off their sites. At a charge of 0, with one unpaired electron and 51% of the atoms' spin on one Nb, it has 1 O at 0.99 Å, and 2 Ba atoms have moved 0.7 to 0.8 Å off their sites. At a charge of −1, it has 1 O at 0.99 Å, and 2 Ba atoms have moved 0.8 Å off their sites.", "At a charge of 0, HSE06 leaves a force of 1.1 eV/Å, net of any in the perfect cell, on an atom, so that state might gain up to some tenths of an eV by relaxing. At a charge of −1 a carrier has a wide orbital, which in so small a cell gains up to 0.10 eV too much by exchange with itself, so it may be bound that much less.", "Not every starting structure settled in the search for a distortion that traps an electron at a charge of +1, so a lower state at a charge of 0 may have been missed. In r²SCAN the lowest state at a charge of −1 came from the proton's own structure, and lies 0.44 eV below the best from the other starting structures. From +1 to that state the H stays bonded to O, and the highest filled orbital then has its largest share, 25%, on one Nb."], "on_the_method": {"known_error": "This sort of defect wasn't checked systematically, but donors' levels deeper than 0.1 eV were 0.3 eV from measured ones on average, and anion vacancies' 0.5 eV."}}, "run_times": {"this_property": ["Our DFT code, r²SCAN single point (22 atoms, 40 k-points): 19 s on 4 vCPUs (AMD EPYC).", "Our DFT code, HSE06 single point (22 atoms, 36 k-points): 82 s on 16 vCPUs (AMD EPYC).", "Our DFT code, r²SCAN single point with band energies (22 atoms, 100 k-points, bands at 4 k-points): 35 s on 4 vCPUs (AMD EPYC).", "Our DFT code, r²SCAN DFPT Γ-point phonons, permittivity and Born charges with their ground state (22 atoms, 40 k-points, further k-points of its own for the field's response): 1.8 min on 16 vCPUs (AMD EPYC).", "Our DFT code, r²SCAN DFPT Γ-point phonons with their ground state (22 atoms, 120 k-points): 3.3 min on 16 vCPUs (AMD EPYC).", "pydefect, finite-size charge corrections, 22 runs: 2 to 6 s each on 4 vCPUs, summing to 83 s.", "Its runs, timed or not, include those on the perfect crystal, and the semilocal search for the defect's structures."]}}